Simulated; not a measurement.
{"series": "Single impacts of F at 25 eV on bare faces of the class: oxide, along the normal, aimed at a point 0.1 Å from the highest atom of the first element in the host's formula", "what_changes": "the material or face, and with it the cell", "about": "These values are gathered from the members' own records, and the series may have further members that aren't given here. A pair of members is compared in the methods that have both. The methods disagree on it if two put it in opposite orders, each by more than any stated margin, and it's otherwise too close to tell if one is within that margin. Signs are counted likewise. A percentage is null where the mean size is within the margin. Agreement between methods doesn't show that they're right.", "quantities": [{"quantity": "the share of its energy that the projectile takes away, in %", "methods_and_checks": ["Each value is from one trajectory of a neutral atom into a slab at rest, by Born–Oppenheimer dynamics in VASP in the functional that is named. It hasn't been checked against measurements. The periodic cells are small, which can change what leaves and the damage. Such cells were tested against much larger ones with Ar, on a learned potential. Where either cell lost an atom off its top, both lost as many in about 70%. The counts of broken bonds differed by 28% of their mean. Bonds are judged by distance."], "members": [{"member": "bare amorphous InGaZnO₄", "note": "In r²SCAN: The F is reflected, and keeps 11.67 eV (46.7% of its energy). Nothing else leaves within 207 fs. The computing time ran out before the impact was over, so the slab wasn't relaxed. The run in r²SCAN was stopped early, at 207 fs. Its own record lists a doubt.", "r²SCAN": 46.7}, {"member": "bare monoclinic HfO₂(-111)", "note": "In r²SCAN: The F is reflected, and keeps 14.72 eV (58.9% of its energy). Nothing else leaves within 530 fs. No bond is left broken or new. Its own record lists a doubt.", "r²SCAN": 58.9}]}, {"quantity": "the projectile's greatest depth beneath the host's highest atom, in Å", "methods_and_checks": ["Each value is from one trajectory of a neutral atom into a slab at rest, by Born–Oppenheimer dynamics in VASP in the functional that is named. It hasn't been checked against measurements."], "members": [{"member": "bare amorphous InGaZnO₄", "note": "The run in r²SCAN was stopped early, at 207 fs. Its own record lists a doubt.", "r²SCAN": -0.05}, {"member": "bare monoclinic HfO₂(-111)", "note": "Its own record lists a doubt.", "r²SCAN": -0.31}]}, {"quantity": "the greatest kinetic energy of any of the slab's atoms, in eV", "methods_and_checks": ["Each value is from one trajectory of a neutral atom into a slab at rest, by Born–Oppenheimer dynamics in VASP in the functional that is named. It hasn't been checked against measurements."], "members": [{"member": "bare amorphous InGaZnO₄", "note": "The run in r²SCAN was stopped early, at 207 fs. Its own record lists a doubt.", "r²SCAN": 10.95}, {"member": "bare monoclinic HfO₂(-111)", "note": "Its own record lists a doubt.", "r²SCAN": 8.09}]}, {"quantity": "the potential energy at the step with the greatest force on the projectile, in eV", "methods_and_checks": ["Single points in VASP on structures from one r²SCAN trajectory for each member, counted from the slab at rest and the projectile far away. All the methods share those structures, and what an impact leaves is partly chance, so their agreement doesn't make a jump between members a trend. No such energy has been checked against a measurement."], "members": [{"member": "bare amorphous InGaZnO₄", "note": "The run in r²SCAN was stopped early, at 207 fs. Its own record lists a doubt.", "r²SCAN": 20.7, "r²SCAN+rVV10": 20.62, "PBEsol": 19.85, "RPBE": 21.3}, {"member": "bare monoclinic HfO₂(-111)", "note": "Its own record lists a doubt.", "r²SCAN": 22.18, "r²SCAN+rVV10": 22.09, "PBEsol": 21.45, "RPBE": 22.94}], "agreement": {"margin": 0.2, "all methods": {"on_each_member's_sign": {"agree": 2, "disagree": 0}, "on_each_pair's_order": {"agree": 1, "disagree": 0}}, "r²SCAN+rVV10 against r²SCAN": {"on_each_member's_sign": {"agree": 2, "disagree": 0}, "on_each_pair's_order": {"agree": 1, "disagree": 0}, "mean_difference": -0.085, "mean_absolute_difference_as_percent_of_the_mean_size": 0.4, "mean_absolute_difference_in_changes_between_members_as_percent_of_their_mean_size": 0.7}, "PBEsol against r²SCAN": {"on_each_member's_sign": {"agree": 2, "disagree": 0}, "on_each_pair's_order": {"agree": 1, "disagree": 0}, "mean_difference": -0.79, "mean_absolute_difference_as_percent_of_the_mean_size": 3.7, "mean_absolute_difference_in_changes_between_members_as_percent_of_their_mean_size": 8.1}, "RPBE against r²SCAN": {"on_each_member's_sign": {"agree": 2, "disagree": 0}, "on_each_pair's_order": {"agree": 1, "disagree": 0}, "mean_difference": 0.68, "mean_absolute_difference_as_percent_of_the_mean_size": 3.2, "mean_absolute_difference_in_changes_between_members_as_percent_of_their_mean_size": 10.8}}}]}